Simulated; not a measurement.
{"formula": "BiSnBS4", "space_group": "P2_1", "property": "point defect", "of": {"defect": "Pb on Bi's site"}, "method": {"name": "r²SCAN+rVV10 supercell at one k-point, searched from several starting structures in PBEsol, corrected for its size, and set against HSE06's band edges", "program": "VASP 6.6.1, with our DFT code for the band edges and the permittivity, and pydefect 0.10.1 for the correction", "known_error": "Twenty-four acceptors' levels were 0.26 eV from measured ones on average, and mostly too deep; formation energies were 0.5 eV off for Schottky and Frenkel pairs, nearly all in halides, and a like calculation of neutral oxygen vacancies was 0.8 eV off."}, "notes": ["Charges from +1 to −1 were calculated, in a supercell of 56 atoms whose images lie 11.2 Å apart. There, at one mean-value k-point, away from Γ, VASP relaxed ten defect structures with PBEsol, and then, with r²SCAN+rVV10, the best at each charge that the defect held. A relaxation stops, often at its first step in the second functional, once it is predicted to gain under 4 meV more in the first or 8 meV in the second, and that gain is counted. One that runs out of steps may have up to 50 meV left. The size correction (after Kumagai and Oba) uses a static permittivity of 11 to 56 by axis.", "Only the nearest neighbours are listed, so longer bonds may be left out.", "The remaining notes are on the crystal's structure and ground state.", "Without spin–orbit coupling, the gap in r²SCAN+rVV10 of a compound of Pb, Bi or Po can be far wider than the real one, as it is in PbTe and Bi₂Te₃.", "With spin–orbit coupling a gap in r²SCAN+rVV10 is usually too narrow, so it needn't be nearer the real one than the gap without."], "caution": "Some of these results are doubtful; see the notes after them.", "structure": {"cell": {"a": 5.979, "b": 6.267, "c": 9.124, "beta": 107.63}, "sites": [["Bi", "2a", 0.1919, 0, 0.355], ["Sn", "2a", 0.2301, 0.0724, 0.9426], ["B", "2a", 0.3468, 0.4963, 0.3032], ["S", "2a", 0.0651, 0.4929, 0.3398], ["S", "2a", 0.0967, 0.4801, 0.9218], ["S", "2a", 0.4931, 0.251, 0.2826], ["S", "2a", 0.5035, 0.7403, 0.2988]], "relaxed_in": "r²SCAN+rVV10", "starting_structure": "a guess, made by putting other elements into another crystal's structure, and relaxing or resizing it with learned potentials"}, "values": {"host_band_gap_eV": 2.05, "stable_charges": [1, -1], "transition_levels": [{"charges": "+1/-1", "above_valence_band_eV": 0.2, "below_conduction_band_eV": 1.85}], "formation_energy_with_fermi_level_at_valence_band_top_eV": {"+1": 0.83, "-1": 1.24}, "formation_energy_with_fermi_level_in_mid_gap_eV": 0.21, "growth_for_these_energies": {"favours_the_defect": "most", "chemical_potentials_from_elements_at_0_K_eV": {"Pb": -1.0, "Bi": -0.35}, "in_equilibrium_with": ["solid Bi₂S₃ from the Materials Project", "solid SnS from the Materials Project", "solid Sn₂S₃ from the Materials Project", "solid PbB₂S₄ (structure by analogy)"]}}, "ground_state": {"method": "r²SCAN+rVV10", "program": "our DFT code", "energy_above_hull_meV_per_atom": 0, "magnetic_order": "none"}, "notes_on_the_results": {"notes": ["Aligned by the mean electrostatic potential, HSE06's valence-band top lies 0.22 eV below r²SCAN+rVV10's, and its conduction-band bottom 0.16 eV above r²SCAN+rVV10's, whose gap is 1.67 eV with the supercell's settings. These values leave out spin–orbit coupling, which narrows the ground state's gap by 0.18 eV. Unless it is said below, a deep level stays put while those edges move, so its depth changes by that edge's shift.", "The level (+1/−1) takes more than one electron at once (negative U), and there the charge 0 lies 0.16 eV higher by a hydrogen-like estimate.", "At a charge of −1, it has 5 S at 2.76 to 3.31 Å, where Bi had 5 S at 2.60 to 3.26 Å. At a charge of +1, it has 6 S at 2.76 to 3.11 Å and 2 B at 3.23 to 3.35 Å, where Bi had 3 S at 2.60 to 2.64 Å and 2 B at 3.36 to 3.48 Å, and lies 0.9 Å off the site, and one Sn atom has moved 1.2 Å away from the defect's site, and two S have formed a bond of 2.10 Å.", "At a charge of −1 at least one starting structure didn't settle, or rearranged the whole cell, and is left out. Spin–orbit coupling is left out, and could move a level in the 6p shell of Pb by half an eV or more, though hardly one in its 6s shell.", "With the Fermi level less than 0.81 eV below the conduction-band bottom its energy is below zero, so it would form until it had pushed the Fermi level back."]}, "run_times": {"this_property": ["Our DFT code, r²SCAN single point, 2 runs (14 atoms): 10 s (30 k-points) and 26 s (120 k-points) on 4 vCPUs (AMD EPYC).", "Our DFT code, r²SCAN single point with band energies (14 atoms, 30 k-points, bands at 100 k-points): 16 s on 16 vCPUs (AMD EPYC).", "Our DFT code, r²SCAN single point with band energies, 2 runs (14 atoms, 30 k-points): 22 s (bands at 35 k-points) and 26 s (bands at 40 k-points) on 4 vCPUs (AMD EPYC).", "Our DFT code, HSE06 single point with band energies (14 atoms, 30 k-points, bands at 5 k-points): 88 s on 16 vCPUs (AMD EPYC).", "Our DFT code, r²SCAN single point with band energies (14 atoms, 60 k-points, bands at 4 k-points): 20 s on 4 vCPUs (AMD EPYC).", "Our DFT code, r²SCAN DFPT Γ-point phonons, permittivity and Born charges with their ground state (14 atoms, 60 k-points, further k-points of its own for the field's response): 61 s on 16 vCPUs (AMD EPYC).", "Our DFT code, r²SCAN DFPT Γ-point phonons with their ground state (14 atoms, 200 k-points): 87 s on 16 vCPUs (AMD EPYC).", "pydefect, finite-size charge corrections, 9 runs: 2 s each on 4 vCPUs (AMD EPYC), summing to 18 s.", "Its runs, timed or not, include those on the perfect crystal, and any on an element, but not those behind its hull of competing phases."]}}